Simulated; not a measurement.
{"series": "Wet etching of Si(OH)₃–Ge(GeH₃)₃, with 3 further water molecules", "what_changes": "the etchant", "about": "These values are gathered from the members' own records, and the series may have further members that aren't given here. A pair of members is compared in the methods that have both. The methods disagree on it if two put it in opposite orders, each by more than any stated margin, and it's otherwise too close to tell if one is within that margin. Signs are counted likewise. A percentage is null where the mean size is within the margin. Agreement between methods doesn't show that they're right.", "quantities": [{"quantity": "the free-energy barrier at 25 °C, in kJ/mol, as the largest rise from the separate reactants, their complex or an intermediate", "methods_and_checks": ["Each cluster is a free molecule, whose name gives the bond that breaks after a dash, or as atoms 1 and 2 of its SMILES, and one step's rate isn't a film's etch rate. The functionals' values are def2-TZVPD single points by PySCF 2.15.1, in SMD water unless another continuum is named, on B3LYP-D4's structures, which a learned potential proposed, and with B3LYP-D4's vibrations. Any CCSD(T) is Psi4 1.11's DLPNO, with MP2's correction to the basis limit and ωB97M-V's solvation. The separate reactants are the cluster alone, and the etchant with its waters, each at 1 mol/L but for water, which is pure. Every method's barrier is along the path whose top is the lowest found by ωB97M-V, though it may start from a minimum beside that path, and every method's highest free energy is on that same path, which needn't be the lowest by the other methods. These calculations missed their check against measurements. ωB97M-V's barriers are 13 kJ/mol (17%) off on average for molecules in water, and order 49 of 53 clearly different pairs rightly, but its differences are about as far off as the measured ones are large. Against films' etch rates it's 27 kJ/mol (30%) off for Si, Ge and their compounds, and 44 (54%) too low for metals' oxides. It orders only 24 of 35 clear pairs of films rightly, and wrongly makes nitride faster than silica in dilute HF, and Ge slower than Si in H₂O₂.", {"for": ["OH⁻"], "about": "Water's own path also runs in such a bath, so a barrier above water's doesn't mean that this etchant slows the step."}, {"for": ["H₂O₂, as an oxidant", "HO₂⁻, as an oxidant", "peracetic acid, as an oxidant"], "about": "In our oxidations by peroxides, ωB97M-V is on average 14 kJ/mol (about 12% of the barrier) above CCSD(T) at 100 highest saddles whose O–O is over 1.7 Å, by up to 49, but on average level with it at 292 shorter ones. So a barrier with a long O–O is probably too high, and its choice between two mechanisms with unlike O–O lengths is unreliable."}, {"for": ["H₂O₂, as an oxidant", "HO₂⁻, as an oxidant", "peracetic acid, as an oxidant"], "about": "The products' complex is the lowest oxidised form that was found, which may lie further steps beyond the last saddle."}], "members": [{"member": "water", "note": "Associative.", "ωB97M-V": 61.0, "PBE0-D3(BJ)": 63.5, "r²SCAN-D4": 57.1, "LC-ωPBE-D3(BJ)": 85.1, "ωB97M-V in C-PCM": 68.3}, {"member": "OH⁻", "note": "Associative.", "ωB97M-V": 52.4, "PBE0-D3(BJ)": 60.3, "r²SCAN-D4": 55.9, "LC-ωPBE-D3(BJ)": 53.4, "ωB97M-V in C-PCM": 49.4}, {"member": "HF", "note": "Associative.", "ωB97M-V": 48.3, "PBE0-D3(BJ)": 50.4, "r²SCAN-D4": 42.8, "LC-ωPBE-D3(BJ)": 64.7, "ωB97M-V in C-PCM": 64.6}, {"member": "F⁻", "note": "Associative.", "ωB97M-V": 38.0, "PBE0-D3(BJ)": 45.5, "r²SCAN-D4": 38.3, "LC-ωPBE-D3(BJ)": 47.2, "ωB97M-V in C-PCM": 40.3}, {"member": "HF₂⁻", "note": "Associative.", "ωB97M-V": 60.4, "PBE0-D3(BJ)": 61.9, "r²SCAN-D4": 55.4, "LC-ωPBE-D3(BJ)": 67.8, "ωB97M-V in C-PCM": 54.5}, {"member": "H₂O₂, as an oxidant", "note": "Oxidation in several steps.", "ωB97M-V": 87.5, "PBE0-D3(BJ)": 76.2, "r²SCAN-D4": 56.2, "LC-ωPBE-D3(BJ)": 103.9, "ωB97M-V in C-PCM": 85.1}, {"member": "HO₂⁻, as an oxidant", "note": "Oxidation in several steps. Its record lists a doubt.", "ωB97M-V": 34.4, "PBE0-D3(BJ)": 40.2, "r²SCAN-D4": 36.5, "LC-ωPBE-D3(BJ)": 48.7, "ωB97M-V in C-PCM": 33.6}, {"member": "peracetic acid, as an oxidant", "note": "Oxidation in several steps.", "ωB97M-V": 68.4, "PBE0-D3(BJ)": 67.0, "r²SCAN-D4": 56.8, "LC-ωPBE-D3(BJ)": 85.9, "ωB97M-V in C-PCM": 93.0}], "agreement": {"margin": 4.0, "all methods": {"on_each_member's_sign": {"agree": 8, "disagree": 0}, "on_each_pair's_order": {"agree": 14, "disagree": 3, "too_close_to_tell": 11}}, "PBE0-D3(BJ) against ωB97M-V": {"on_each_member's_sign": {"agree": 8, "disagree": 0}, "on_each_pair's_order": {"agree": 23, "disagree": 0, "too_close_to_tell": 5}, "mean_difference": 1.83, "mean_absolute_difference_as_percent_of_the_mean_size": 8.9, "mean_absolute_difference_in_changes_between_members_as_percent_of_their_mean_size": 33.7}, "r²SCAN-D4 against ωB97M-V": {"on_each_member's_sign": {"agree": 8, "disagree": 0}, "on_each_pair's_order": {"agree": 17, "disagree": 0, "too_close_to_tell": 11}, "mean_difference": -6.43, "mean_absolute_difference_as_percent_of_the_mean_size": 14.0, "mean_absolute_difference_in_changes_between_members_as_percent_of_their_mean_size": 58.0}, "LC-ωPBE-D3(BJ) against ωB97M-V": {"on_each_member's_sign": {"agree": 8, "disagree": 0}, "on_each_pair's_order": {"agree": 23, "disagree": 1, "too_close_to_tell": 4}, "mean_difference": 13.3, "mean_absolute_difference_as_percent_of_the_mean_size": 23.6, "mean_absolute_difference_in_changes_between_members_as_percent_of_their_mean_size": 41.4}, "ωB97M-V in C-PCM against ωB97M-V": {"on_each_member's_sign": {"agree": 8, "disagree": 0}, "on_each_pair's_order": {"agree": 22, "disagree": 3, "too_close_to_tell": 3}, "mean_difference": 4.8, "mean_absolute_difference_as_percent_of_the_mean_size": 13.9, "mean_absolute_difference_in_changes_between_members_as_percent_of_their_mean_size": 60.1}}}, {"quantity": "the path's highest free energy above the separate reactants at 25 °C, in kJ/mol", "methods_and_checks": ["Each cluster is a free molecule, whose name gives the bond that breaks after a dash, or as atoms 1 and 2 of its SMILES, and one step's rate isn't a film's etch rate. The functionals' values are def2-TZVPD single points by PySCF 2.15.1, in SMD water unless another continuum is named, on B3LYP-D4's structures, which a learned potential proposed, and with B3LYP-D4's vibrations. Any CCSD(T) is Psi4 1.11's DLPNO, with MP2's correction to the basis limit and ωB97M-V's solvation. The separate reactants are the cluster alone, and the etchant with its waters, each at 1 mol/L but for water, which is pure. Every method's barrier is along the path whose top is the lowest found by ωB97M-V, though it may start from a minimum beside that path, and every method's highest free energy is on that same path, which needn't be the lowest by the other methods. These calculations missed their check against measurements. ωB97M-V's barriers are 13 kJ/mol (17%) off on average for molecules in water, and order 49 of 53 clearly different pairs rightly, but its differences are about as far off as the measured ones are large. Against films' etch rates it's 27 kJ/mol (30%) off for Si, Ge and their compounds, and 44 (54%) too low for metals' oxides. It orders only 24 of 35 clear pairs of films rightly, and wrongly makes nitride faster than silica in dilute HF, and Ge slower than Si in H₂O₂.", {"for": ["OH⁻"], "about": "Water's own path also runs in such a bath, so a barrier above water's doesn't mean that this etchant slows the step."}, {"for": ["H₂O₂, as an oxidant", "HO₂⁻, as an oxidant", "peracetic acid, as an oxidant"], "about": "In our oxidations by peroxides, ωB97M-V is on average 14 kJ/mol (about 12% of the barrier) above CCSD(T) at 100 highest saddles whose O–O is over 1.7 Å, by up to 49, but on average level with it at 292 shorter ones. So a barrier with a long O–O is probably too high, and its choice between two mechanisms with unlike O–O lengths is unreliable."}, {"for": ["H₂O₂, as an oxidant", "HO₂⁻, as an oxidant", "peracetic acid, as an oxidant"], "about": "The products' complex is the lowest oxidised form that was found, which may lie further steps beyond the last saddle."}], "members": [{"member": "water", "ωB97M-V": 61.0, "PBE0-D3(BJ)": 61.8, "r²SCAN-D4": 54.8, "LC-ωPBE-D3(BJ)": 85.1, "ωB97M-V in C-PCM": 68.3}, {"member": "OH⁻", "ωB97M-V": 34.7, "PBE0-D3(BJ)": 39.8, "r²SCAN-D4": 32.3, "LC-ωPBE-D3(BJ)": 42.8, "ωB97M-V in C-PCM": 27.3}, {"member": "HF", "ωB97M-V": 48.3, "PBE0-D3(BJ)": 50.4, "r²SCAN-D4": 42.8, "LC-ωPBE-D3(BJ)": 64.7, "ωB97M-V in C-PCM": 64.6}, {"member": "F⁻", "ωB97M-V": 38.0, "PBE0-D3(BJ)": 45.5, "r²SCAN-D4": 38.3, "LC-ωPBE-D3(BJ)": 47.2, "ωB97M-V in C-PCM": 40.3}, {"member": "HF₂⁻", "ωB97M-V": 60.4, "PBE0-D3(BJ)": 61.9, "r²SCAN-D4": 55.4, "LC-ωPBE-D3(BJ)": 67.8, "ωB97M-V in C-PCM": 54.5}, {"member": "H₂O₂, as an oxidant", "ωB97M-V": 87.5, "PBE0-D3(BJ)": 76.2, "r²SCAN-D4": 56.2, "LC-ωPBE-D3(BJ)": 103.9, "ωB97M-V in C-PCM": 85.1}, {"member": "HO₂⁻, as an oxidant", "ωB97M-V": 27.6, "PBE0-D3(BJ)": 30.5, "r²SCAN-D4": 24.9, "LC-ωPBE-D3(BJ)": 46.9, "ωB97M-V in C-PCM": 22.8}, {"member": "peracetic acid, as an oxidant", "ωB97M-V": 68.4, "PBE0-D3(BJ)": 67.0, "r²SCAN-D4": 56.8, "LC-ωPBE-D3(BJ)": 85.9, "ωB97M-V in C-PCM": 93.0}], "agreement": {"margin": 4.0, "all methods": {"on_each_member's_sign": {"agree": 8, "disagree": 0}, "on_each_pair's_order": {"agree": 17, "disagree": 3, "too_close_to_tell": 8}}, "PBE0-D3(BJ) against ωB97M-V": {"on_each_member's_sign": {"agree": 8, "disagree": 0}, "on_each_pair's_order": {"agree": 26, "disagree": 0, "too_close_to_tell": 2}, "mean_difference": 0.9, "mean_absolute_difference_as_percent_of_the_mean_size": 7.7, "mean_absolute_difference_in_changes_between_members_as_percent_of_their_mean_size": 25.6}, "r²SCAN-D4 against ωB97M-V": {"on_each_member's_sign": {"agree": 8, "disagree": 0}, "on_each_pair's_order": {"agree": 21, "disagree": 0, "too_close_to_tell": 7}, "mean_difference": -8.05, "mean_absolute_difference_as_percent_of_the_mean_size": 15.3, "mean_absolute_difference_in_changes_between_members_as_percent_of_their_mean_size": 41.6}, "LC-ωPBE-D3(BJ) against ωB97M-V": {"on_each_member's_sign": {"agree": 8, "disagree": 0}, "on_each_pair's_order": {"agree": 22, "disagree": 1, "too_close_to_tell": 5}, "mean_difference": 14.8, "mean_absolute_difference_as_percent_of_the_mean_size": 27.8, "mean_absolute_difference_in_changes_between_members_as_percent_of_their_mean_size": 29.6}, "ωB97M-V in C-PCM against ωB97M-V": {"on_each_member's_sign": {"agree": 8, "disagree": 0}, "on_each_pair's_order": {"agree": 23, "disagree": 2, "too_close_to_tell": 3}, "mean_difference": 3.75, "mean_absolute_difference_as_percent_of_the_mean_size": 16.7, "mean_absolute_difference_in_changes_between_members_as_percent_of_their_mean_size": 56.2}}}, {"quantity": "the free energy of the whole reaction with the neutral reagent, between separate molecules with no explicit water at 25 °C, in kJ/mol", "methods_and_checks": ["Each cluster is a free molecule, whose name gives the bond that breaks after a dash, or as atoms 1 and 2 of its SMILES, and one step's rate isn't a film's etch rate. The functionals' values are def2-TZVPD single points by PySCF 2.15.1, in SMD water unless another continuum is named, on B3LYP-D4's structures, which a learned potential proposed, and with B3LYP-D4's vibrations. Any CCSD(T) is Psi4 1.11's DLPNO, with MP2's correction to the basis limit and ωB97M-V's solvation. The separate reactants are the cluster alone, and the etchant with its waters, each at 1 mol/L but for water, which is pure.", "Against eight measured equilibria, ωB97M-V's net reactions are 28 kJ/mol (109%) too favourable for the four in which HF replaces a borate's OH, and 6 (47%) off on average for the rest.", {"for": ["HF"], "about": "Against the NBS tables (Wagman et al., J. Phys. Chem. Ref. Data 11, Suppl. 2, 1982), ωB97M-V in SMD hydrates a lone HF 14 kJ/mol (43%) too weakly, and a water 4 kJ/mol (16%) too strongly, which by itself makes the side with HF too high."}], "members": [{"member": "water", "ωB97M-V": -101.1, "PBE0-D3(BJ)": -84.3, "r²SCAN-D4": -98.6, "LC-ωPBE-D3(BJ)": -88.9, "ωB97M-V in C-PCM": -108.0}, {"member": "HF", "ωB97M-V": -135.3, "PBE0-D3(BJ)": -117.2, "r²SCAN-D4": -134.9, "LC-ωPBE-D3(BJ)": -122.0, "ωB97M-V in C-PCM": -139.8}, {"member": "H₂O₂, as an oxidant", "ωB97M-V": -451.0, "PBE0-D3(BJ)": -430.0, "r²SCAN-D4": -442.6, "LC-ωPBE-D3(BJ)": -442.4, "ωB97M-V in C-PCM": -444.2}, {"member": "peracetic acid, as an oxidant", "ωB97M-V": -454.4, "PBE0-D3(BJ)": -431.0, "r²SCAN-D4": -436.4, "LC-ωPBE-D3(BJ)": -446.8, "ωB97M-V in C-PCM": -445.6}], "agreement": {"margin": 4.0, "all methods": {"on_each_member's_sign": {"agree": 4, "disagree": 0}, "on_each_pair's_order": {"agree": 5, "disagree": 1}}, "PBE0-D3(BJ) against ωB97M-V": {"on_each_member's_sign": {"agree": 4, "disagree": 0}, "on_each_pair's_order": {"agree": 5, "disagree": 0, "too_close_to_tell": 1}, "mean_difference": 19.8, "mean_absolute_difference_as_percent_of_the_mean_size": 6.9, "mean_absolute_difference_in_changes_between_members_as_percent_of_their_mean_size": 1.7}, "r²SCAN-D4 against ωB97M-V": {"on_each_member's_sign": {"agree": 4, "disagree": 0}, "on_each_pair's_order": {"agree": 5, "disagree": 0, "too_close_to_tell": 1}, "mean_difference": 7.32, "mean_absolute_difference_as_percent_of_the_mean_size": 2.6, "mean_absolute_difference_in_changes_between_members_as_percent_of_their_mean_size": 4.3}, "LC-ωPBE-D3(BJ) against ωB97M-V": {"on_each_member's_sign": {"agree": 4, "disagree": 0}, "on_each_pair's_order": {"agree": 5, "disagree": 0, "too_close_to_tell": 1}, "mean_difference": 10.4, "mean_absolute_difference_as_percent_of_the_mean_size": 3.7, "mean_absolute_difference_in_changes_between_members_as_percent_of_their_mean_size": 1.5}, "ωB97M-V in C-PCM against ωB97M-V": {"on_each_member's_sign": {"agree": 4, "disagree": 0}, "on_each_pair's_order": {"agree": 5, "disagree": 0, "too_close_to_tell": 1}, "mean_difference": 1.05, "mean_absolute_difference_as_percent_of_the_mean_size": 2.4, "mean_absolute_difference_in_changes_between_members_as_percent_of_their_mean_size": 4.2}}}]}